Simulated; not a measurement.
{"formula": "Hf3RhSi3", "space_group": "Cmcm", "property": "relaxed structure and formation energy", "method": {"name": "r²SCAN", "program": "dft", "known_error": "On alloys and other crystals with few anions or none in our tests, it missed measured formation enthalpies by 0.05 eV per atom and volumes by 1.5% on average. Its competing phases and elements may have used any of our builds. Put on one zero, their energies agreed within 0.13 meV per atom in nine of ten, but about one magnetic run in fifty ended in another state."}, "notes": ["A learned potential took the relaxation's first steps, and DFT finished it. No distortion of lower symmetry was looked for, except any that an order of spins or orbitals brings, so the crystal may be unstable against one.", "The values with spin–orbit coupling rest on a further run, with no atom moved. All the others leave it out.", "The hull is built from a list of measured and predicted phases of these elements, in the same method. Most of those were relaxed by a learned potential and then loosely by DFT, which in a few left the potential's cell as it was.", "In our tests the cohesive energies of 22 transition metals missed by 0.4 eV per atom on average, and a compound carries its elements' errors in proportion.", "The states at the Fermi level are averaged over about 0.1 eV.", "A label such as Hf1 counts that element's sites, in the structure's order.", "The formation energy is relative to hcp Hf, fcc Rh and diamond Si."], "structure": {"cell": {"a": 3.771, "b": 9.728, "c": 12.527}, "sites": [["Hf", "4c", 0, 0.0032, 0.25], ["Hf", "8f", 0, 0.2907, 0.1018], ["Rh", "4a", 0, 0, 0], ["Si", "4c", 0, 0.7251, 0.25], ["Si", "8f", 0, 0.4205, 0.5966]], "relaxed_in": "r²SCAN", "before_relaxation": {"source": "a calculated one from the Alexandria database", "space_group": "Cmcm", "cell": {"a": 3.792, "b": 9.762, "c": 12.59}, "sites": [["Hf", "4c", 0, 0.0042, 0.25], ["Hf", "8f", 0, 0.2915, 0.1017], ["Rh", "4a", 0, 0, 0], ["Si", "4c", 0, 0.727, 0.25], ["Si", "8f", 0, 0.4196, 0.5974]]}}, "values": {"formation_energy_eV_per_atom": -0.973, "energy_above_hull_meV_per_atom": 0, "cohesive_energy_eV_per_atom": 6.48, "band_gap_eV": 0.0, "states_at_fermi_level_per_eV_per_atom": 0.25, "unenhanced_sommerfeld_coefficient_mJ_per_K2_per_mol_of_atoms": 0.6, "density_g_per_cm3": 10.45, "volume_Å3_per_atom": 16.41, "magnetic_order": "none", "formation_energy_with_spin_orbit_eV_per_atom": -0.973, "band_gap_with_spin_orbit_eV": 0.0, "states_at_fermi_level_with_spin_orbit_per_eV_per_atom": 0.25, "dimensions_of_bonding": 3, "is_polar": false, "nearest_neighbours_Å": {"Rh–Si": 2.37, "Si–Si": 2.39, "Hf–Si": 2.71}, "neighbours": {"Hf1": "7 Si (1 at 2.71, 4 at 2.79 and 2 at 2.87 Å), 2 Rh at 3.13 Å and 6 Hf at 3.36 Å", "Hf2": "6 Si (2 at 2.72, 3 at 2.79 and 1 at 2.81 Å), 3 Rh (2 at 3.05 and 1 at 3.10 Å) and 8 Hf at 3.27 to 3.77 Å", "Rh": "4 Si at 2.37 Å and 8 Hf (4 at 3.05, 2 at 3.10 and 2 at 3.13 Å) [icosahedron]", "Si1": "2 Si at 2.39 Å (107° apart) and 7 Hf (1 at 2.71, 4 at 2.72 and 2 at 2.87 Å)", "Si2": "2 Rh at 2.37 Å, 1 Si at 2.39 Å and 6 Hf (5 at 2.79 and 1 at 2.81 Å)"}, "shortest_distances_of_other_pairs_Å": {"Rh–Rh": 3.77}, "lowest_mixture_of_other_formulas": [{"formula": "HfSi", "space_group": "Pnma", "share_of_atoms": 0.571, "formation_energy_eV_per_atom": -0.857, "structure_is_from": "the Materials Project"}, {"formula": "HfRhSi", "space_group": "Pnma", "share_of_atoms": 0.429, "formation_energy_eV_per_atom": -1.12, "structure_is_from": "the Materials Project"}], "energy_above_that_mixture_meV_per_atom": -3}, "notes_on_the_results": {"notes": ["Another structure of this formula, one built by analogy with a form of Sc₃RhSi₃, in space group Pnma, lies 7 meV per atom above the crystal.", "The relaxed crystal is itself among the listed phases, one from Alexandria.", "No lower state came from starting with parallel or opposed spins.", "Its electrons could fill whole bands, but these overlap the next by at least 1.34 eV."]}, "run_times": {"relaxation_and_ground_state": ["The learned potential PET-MAD, first guess at the structure, which DFT may not use (14 atoms): 12 s on 4 vCPUs (AMD EPYC).", "r²SCAN single point, 2 runs (14 atoms): 17 s (180 k-points, light settings) and 20 s (40 k-points, spin-polarised) on 4 vCPUs (AMD EPYC).", "r²SCAN single point, 9 runs: from 10 s (14 atoms, 180 k-points, spin-polarised, light settings) to 33 s (28 atoms, 90 k-points, spin-polarised, light settings) on 16 vCPUs (AMD EPYC), summing to 2.9 min.", "r²SCAN relaxation (14 atoms, 160 k-points, 5 steps): 16 s on 16 vCPUs (AMD EPYC).", "r²SCAN single point with band energies (14 atoms, 192 k-points, bands at 198 k-points): 25 s on 16 vCPUs (AMD EPYC).", "r²SCAN single point with density of states (14 atoms, 96 k-points, 768-point k-mesh for the density of states): 15 s on 16 vCPUs (AMD EPYC).", "r²SCAN+SOC single point with density of states (14 atoms, 96 k-points, 768-point k-mesh for the density of states): 49 s on 16 vCPUs (AMD EPYC).", "Together these used 77 vCPU-minutes."]}}